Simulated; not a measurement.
{"property": "capture of carriers at a defect's level", "host": "α-quartz SiO₂", "formula": "SiO2", "space_group": "P3_221", "defect": "Mg on a site of Si next to N on a site of O", "symbol": "Mg_Si–N_O", "level": "(0/-1)", "method": "Every value is calculated by DFT, and not measured, in our plane-wave PAW DFT code. Each is under its method's name: the screened hybrid HSE06; DD-r²SCAN, which is r²SCAN with a share of 1/ε∞ = 0.417 of unscreened exact exchange; the middle-range hybrid HISS; or plain r²SCAN, whose gap is too narrow. The cell has 144 sites, on r²SCAN's lattice, with one mean-value k-point and smooth cutoffs centred on 510 eV (HSE06 and HISS) and 540 eV (DD-r²SCAN and r²SCAN). Each charge's start came from a search of many sites, shapes and spins in r²SCAN and HSE06, on an earlier build. HSE06 relaxed those starts. To find two states that a downhill path joins, one charge's structure is then given the other charge and relaxed. Each method relaxed both states at those spins, and followed each along the line through the minima, with closed shells kept unpolarised. Lower electronic states were searched for at both minima's structures, and not at the other points. The points take a looser SCF tolerance than the default, which moved a test's energy by under 0.2 meV. Where the carrier leaves its orbital on the defect, the difference of the two curves is extended as a straight line. Levels have Kumagai and Oba's correction (Phys. Rev. B 89, 195205), and count from that method's own band edges. The ions beyond the cell are added, as a second vibration that a point charge displaces, to the relaxation energies, Huang–Rhys factors, light, barriers and cross-sections. Cross-sections follow Alkauskas, Yan and Van de Walle (Phys. Rev. B 90, 075202), on each method's anharmonic curves. All take HSE06's electron–phonon coupling with the bands within 26 meV of the edge, uncorrected for the cell's charge, and a point charge's Sommerfeld factor at HSE06's harmonic mean mass. That analysis is by our own code. There is no spin–orbit coupling, dispersion term, vibrational entropy or narrowing of the gap by vibrations.", "lab_check": {"result": "This kind missed most of the marks that were set before it was compared with measurements. Only its levels passed. The figures are HSE06's, mostly for Si, Ge and GaN, and no gate oxide or silicon nitride was checked.", "levels": "Passed in HSE06 and DD-r²SCAN, and missed in the other two. 55 of 57 were found, and missed by 0.13 eV on average (10% of the gap), and by up to 0.67. DD-r²SCAN's missed by 0.13, HISS's by 0.18 and r²SCAN's by 0.28. Differences within a host missed by 0.14 eV, which is 90% of their mean size, though those over 0.2 eV had the right sign in 93% of pairs. The only three in oxides (Ga₂O₃ and ZnO) were all about 0.4 eV too shallow (34 to 71% of their depth). HSE06's gaps of GaN and AlN are 8% too narrow, and the other hybrids' 5 to 16% too wide. Oxides' gaps may be further off.", "relaxation_energies": "Missed. 20 were too large by 0.17 eV on average (53% of the measured mean), as an offset and not a factor, and the other hybrids' were larger still. In GaN about 0.07 eV of that comes from how the measured ones are defined. Changes within a host were good to 28%, and those over 0.1 eV had the right sign in 96% of pairs. Ten phonon energies were 37% too low, largely as they leave out the ions beyond the cell.", "light": "Missed. All 16 energies were too low, by 0.45 eV on average (17%; DD-r²SCAN's missed by 12% and HISS's by 11%) and by up to 1.3 in ZnO, though changes over 0.2 eV within a host all had the right sign. Ten widths in GaN were within 11% on average, but their order was unreliable.", "cross_sections": "Missed badly. 30 of 44 got a value. The 16 that release under three times their relaxation energy were off by a median factor of 10, and by up to 10⁵. The other 14 were off by a median factor of about 6,000, and by up to 10¹⁰ or more, nearly all too low, as were all 7 at attractive centres.", "barriers": "Missed. The cross-sections' own had a value for only 11, which missed by 0.02 eV on average, or as much as their size. Of the 16 classical barriers on the curves, 8 were under 0.1 eV, and the rest were 0.12 to 2.3 eV. So a high barrier or a small cross-section here doesn't show that the real capture is slow."}, "known_error": "A random sample, of 69 levels of 25 defects, was repeated in HSE06 in a cell about twice as large, at one k-point. In gaps over 2 eV the levels moved by 0.3% of the gap on average, the relaxation energies by 1.5% of their mean and the barriers by 5% of theirs. In narrower gaps those were 1.3%, 7% and 27%, the last mostly in a few cases. Cross-sections typically moved under twofold, but at worst by over 10⁵ (in Ge). By the later, fuller set of those repeats, about one in nine distances between the minima, and one in seven Huang–Rhys factors, moved by 10% or more. Searching 26 crossings in all coordinates changed their barriers by about 20% of their mean, and lowered 5 by over 0.1 eV. In a small cell, VASP's HSE06 repeated 172 sums of the two relaxation energies to 0.3% of their mean in the wider gaps, and to 0.5% in the narrower. In one more it ended in another electronic state, and was 55% higher. A barrier that rests on an extended curve is rough. Searching 61 defects again, with three times the random moves, found a lower state at 7 of their 183 stable charges (4%).", "definitions": "Q is the mass-weighted distance along the straight line from the higher charge's minimum (x = 0) to the lower's (x = 1). A charge's relaxation energy is its energy at the other's structure above its own minimum. Its phonon energy is from the cell's curvature along Q about that minimum, and its Huang–Rhys factor counts the phonons in its relaxation. A barrier on the curves is the least classical energy at which the two states meet, with the carrier at its band's edge. Tunnelling or a crossing off the line can make a real activation energy far lower, and a repulsive centre's field adds to it. Marcus's is (released − λ)²/4λ, for the mean relaxation energy λ, where the two are within twofold. A capture is inverted if it releases more than the final charge's relaxation energy. Light's energies are vertical ones, between the level and that band's edge. They're given where they lie in the gap and both charges keep the carrier on the defect, and don't show that it glows. A width is at half height, for a Gaussian. It takes one vibration along the line for all those in the cell, and so is narrower than they would give wherever soft and stiff ones both take part. A cross-section is for direct capture by many phonons alone, into one final structure, and is the coefficient over √(3kT/m), with the density-of-states mass. It leaves out capture through excited or hydrogen-like states, other vibrations, Auger capture and light, so a real one can be far larger. The carrier is taken to be in its band, though many oxides trap holes by themselves. A host's atom between the sites, with an empty site beside it, has sometimes just swung aside by about 1 Å, with its bonds whole. A small v is a vacancy.", "notes_with_values_in_HSE06_unless_they_name_another_method": ["Some of these results are doubtful; see the notes after them."], "band_gap_eV": {"HSE06": 7.82, "DD-r²SCAN": 10.58, "HISS": 8.97, "r²SCAN": 6.61}, "level_above_valence_band_eV": {"HSE06": 1.93, "DD-r²SCAN": 3.79, "HISS": 2.63, "r²SCAN": 1.25}, "distance_between_the_minima_u½Å": {"HSE06": 2.26, "DD-r²SCAN": 2.39, "HISS": 2.38, "r²SCAN": 1.4}, "longest_move_of_an_atom_Å": {"HSE06": 0.17, "DD-r²SCAN": 0.17, "HISS": 0.17, "r²SCAN": 0.14}, "part_of_each_relaxation_energy_from_ions_beyond_the_cell_eV": 0.33, "states": [{"charge": 0, "net_spin_μB": 1, "structure_in_HSE06": "One N lies on a 2-fold site of O, with 1 Si at 1.77 Å and 1 Mg at 2.10 Å. One Mg lies 0.57 Å from a 4-fold site of Si, with 3 O at 1.80 to 2.01 Å and 1 N at 2.10 Å. Those two atoms are 2.10 Å apart.", "relaxation_energy_eV": {"HSE06": 0.94, "DD-r²SCAN": 1.51, "HISS": 1.45, "r²SCAN": 0.61}, "phonon_energy_meV": {"HSE06": 38, "DD-r²SCAN": 39, "HISS": 39, "r²SCAN": 35}, "Huang_Rhys_factor": {"HSE06": 19.0, "DD-r²SCAN": 33.0, "HISS": 32.0, "r²SCAN": 11.0}}, {"charge": -1, "net_spin_μB": 2, "structure_in_HSE06": "One N lies on a 2-fold site of O, with 1 Si at 1.76 Å and 1 Mg at 2.12 Å. One Mg lies 0.50 Å from a 4-fold site of Si, with 3 O at 1.84 to 1.86 Å and 1 N at 2.12 Å. Those two atoms are 2.12 Å apart.", "relaxation_energy_eV": {"HSE06": 1.41, "DD-r²SCAN": 1.61, "HISS": 1.58, "r²SCAN": 0.65}, "phonon_energy_meV": {"HSE06": 45, "DD-r²SCAN": 47, "HISS": 47, "r²SCAN": 37}, "Huang_Rhys_factor": {"HSE06": 26.0, "DD-r²SCAN": 30.0, "HISS": 29.0, "r²SCAN": 11.0}}], "electron_capture": {"reaction": "Mg_Si–N_O(0) + e⁻ → Mg_Si–N_O(-1)", "centre": "neutral", "energy_released_eV": {"HSE06": 5.89, "DD-r²SCAN": 6.79, "HISS": 6.35, "r²SCAN": 5.36}, "barrier_rests_on_an_extended_curve_in": "HSE06, DD-r²SCAN and HISS", "barrier_on_the_curves_eV": {"HSE06": "over 2.5", "DD-r²SCAN": "over 2.5", "HISS": "over 2.5", "r²SCAN": "over 2.5"}, "Marcus's_barrier_eV": {"HSE06": "over 2.5", "DD-r²SCAN": "over 2.5", "HISS": "over 2.5", "r²SCAN": "over 2.5"}, "emitted_light_eV": {"HSE06": 4.48, "DD-r²SCAN": 5.18, "HISS": 4.77, "r²SCAN": 4.71}, "its_width_at_0_K_eV": {"HSE06": 0.68, "DD-r²SCAN": 0.72, "HISS": 0.71, "r²SCAN": 0.54}, "absorbed_light_that_frees_the_carrier_eV": {"HSE06": 6.83, "DD-r²SCAN": 8.3, "HISS": 7.8, "r²SCAN": 5.97}, "doubts_on_the_cross_section": "In HSE06 the capture releases over three times its relaxation energy, where one vibration gives far too little, and other routes usually take over. The coupling is that of one of several orbitals of nearly the same energy, so the carrier's own may differ.", "direct_multiphonon_cross_section_at_300_K_cm²": {"HSE06": "under 1e-24", "DD-r²SCAN": "under 1e-24", "HISS": "under 1e-24", "r²SCAN": "under 1e-24"}, "in_HSE06": {"coupling_eV_per_u½Å": 0.019, "coupling_taken_at": "Mg_Si–N_O(-1)", "Sommerfeld_factor_at_300_K": 1.0}}, "hole_capture": {"reaction": "Mg_Si–N_O(-1) + h⁺ → Mg_Si–N_O(0)", "centre": "attractive", "energy_released_eV": {"HSE06": 1.93, "DD-r²SCAN": 3.79, "HISS": 2.63, "r²SCAN": 1.25}, "barrier_rests_on_an_extended_curve_in": "HSE06, DD-r²SCAN, HISS and r²SCAN", "barrier_on_the_curves_eV": {"HSE06": "0.3 to 0.6, by where the extension begins"}, "Marcus's_barrier_eV": {"HSE06": 0.12, "DD-r²SCAN": 0.8, "HISS": 0.2, "r²SCAN": 0.15}, "emitted_light_eV": {"HSE06": 0.99, "DD-r²SCAN": 2.28, "HISS": 1.18, "r²SCAN": 0.63}, "its_width_at_0_K_eV": {"HSE06": 0.51, "DD-r²SCAN": 0.71, "HISS": 0.66}, "absorbed_light_that_frees_the_carrier_eV": {"HSE06": 3.34, "DD-r²SCAN": 5.4, "HISS": 4.21, "r²SCAN": 1.9}, "doubts_on_the_cross_section": "An attractive centre often captures much faster through its hydrogen-like states.", "direct_multiphonon_cross_section_at_300_K_cm²": {"DD-r²SCAN": 6.9e-21, "HISS": 3.5e-16, "r²SCAN": 3.2e-15}, "its_range_among_the_hybrids_in_decades": 4.7, "in_HSE06": {"coupling_eV_per_u½Å": 0.0086, "coupling_taken_at": "Mg_Si–N_O(0)", "Sommerfeld_factor_at_300_K": 63.0}}, "agreement_between_methods": {"the_level_lies": {"in the gap's lower half": "HSE06, DD-r²SCAN, HISS and r²SCAN"}, "the_lower_barrier_on_the_curves_is": {"the hole's": "DD-r²SCAN, HISS and r²SCAN"}, "the_electron's_capture_is": {"inverted": "HSE06, DD-r²SCAN, HISS and r²SCAN"}, "the_hole's_capture_is": {"inverted": "HSE06, DD-r²SCAN, HISS and r²SCAN"}, "range_of_λ_among_the_hybrids_as_percent_of_its_mean": 27}, "atoms_in_HSE06": {"orbital_that_takes_the_carrier": "By Löwdin's projections at x = 0.5 and one k-point, which can make like atoms differ, it has 74% on O3 (mostly p), 8% on O5 (mostly p) and 5% on O2 (mostly p), and 1% on the half of the atoms that is furthest from the defect.", "bonds_and_near_distances_that_change_most_Å_from_0_to_-1": ["O3–Mg1 2.012 → 1.860", "N1–O3 2.80 → 2.92", "Si2–O3 1.667 → 1.552", "Si2–O5 1.597 → 1.644", "O4–Si2 1.593 → 1.638", "O2–Mg1 1.814 → 1.856", "O6–Si2 1.587 → 1.625"], "columns": "atom | place at x = 0, in Å from the defect's middle | move to x = 1, in Å | moments at x = 0 and 1, in μB | Bader charges likewise", "nearest_atoms": ["N1 | -0.70 -0.45 0.65 | 0.03 0.05 0.11 | 1.64 1.64 | -0.84 -0.86", "Mg1 | 0.70 0.45 -0.65 | -0.03 -0.12 -0.08 | 0.03 0.04 | 1.75 1.75", "Si1 | -2.28 -0.19 1.40 | 0.00 0.03 0.02 | 0.11 0.13 | 3.31 3.30", "O1 | 2.32 0.45 0.13 | -0.06 0.10 0.03 | 0.01 0.00 | -1.66 -1.66", "O2 | -0.42 1.81 -1.09 | 0.02 0.02 0.08 | 0.03 0.04 | -1.64 -1.64", "O3 | 0.34 -1.11 -1.87 | -0.01 0.05 -0.04 | -0.81 0.02 | -0.94 -1.65", "Si2 | 1.36 -2.33 -2.36 | -0.08 0.13 0.01 | -0.03 0.00 | 3.33 3.33", "O4 | 2.23 -2.82 -1.12 | 0.00 0.03 -0.04 | -0.01 0.00 | -1.66 -1.68", "O5 | 2.20 -1.57 -3.48 | 0.10 -0.13 -0.05 | -0.07 0.00 | -1.63 -1.68", "O6 | 0.45 -3.50 -2.92 | -0.01 0.02 0.02 | 0.00 0.00 | -1.67 -1.68"]}, "curves_in_HSE06": {"columns": "x | Q in u½Å | the cell's energy in eV above its own minimum, of Mg_Si–N_O(0) | of Mg_Si–N_O(-1). Brackets mark a point that the curve leaves out, as one charge's electrons are changing their state there or before it, and a dash one that wasn't obtained.", "points": ["-1.80 | -4.07 | 2.595 | (6.023)", "-1.31 | -2.95 | 1.393 | (4.432)", "-0.84 | -1.90 | 0.591 | (3.100)", "-0.40 | -0.91 | 0.137 | 1.959", "0.00 | 0.00 | 0.000 | 1.075", "0.25 | 0.56 | 0.054 | 0.631", "0.50 | 1.13 | 0.214 | 0.292", "0.75 | 1.69 | 0.417 | 0.076", "1.00 | 2.26 | 0.611 | 0.000", "1.34 | 3.03 | (0.906) | 0.155", "1.67 | 3.76 | (1.412) | 0.616", "1.99 | 4.49 | – | 1.415", "2.32 | 5.24 | – | 2.616"]}, "host_crystal": {"primitive_cell_Å": ["4.9192 0.0000 0.0000", "-2.4596 4.2602 0.0000", "0.0000 0.0000 5.4160"], "supercell_matrix": [[-2, 1, 0], [-2, -3, 0], [2, 1, 2]], "nearest_image_Å": 13, "means_over_directions_in_r²SCAN": {"optical_permittivity": 2.4, "static_permittivity": 4.5, "mean_longitudinal_optical_phonon_meV": 124}, "masses_of_one_band_and_valley_in_HSE06": {"electron": {"density_of_states": 0.49, "harmonic_mean": 0.49}, "hole": {"density_of_states": 4.2, "harmonic_mean": 3.0}}}, "notes_on_the_results": {"notes_with_values_in_HSE06_unless_they_name_another_method": ["This Mg_Si–N_O(0) lies 1.57 eV above the lowest that was found at that charge, and so is metastable. The level between the two charges' lowest states is at 3.51 eV from the valence band's edge.", "Mg_Si–N_O(0) has opposed moments, and may be a broken-symmetry stand-in for its true spin state.", "In HSE06, DD-r²SCAN and HISS Mg_Si–N_O(-1) changes its electronic state on the way to the conduction band, probably as its remaining hole hops to the carrier's atom. Its curve is extended from before that change.", "A level that involves a strongly relaxed state can depend on the cell. "]}, "run_times": ["HSE06 relaxation and search for lower electronic states in our DFT code, 4 runs (144 atoms): 25 to 50 s each on one H100.", "HSE06 in our DFT code: both charges' relaxations, the points of both curves, and the searches for lower electronic states (144 atoms): 219 s on one H100.", "HSE06 relaxation of the perfect supercell, and band edges in the primitive cell, in our DFT code (144 atoms): 15 s on one H200.", "HSE06 electron–phonon couplings with the band edges in our DFT code (144 atoms): 155 s on one H100.", "DD-r²SCAN in our DFT code: both charges' relaxations, the points of both curves, and the searches for lower electronic states (144 atoms): 303 s on one H100.", "DD-r²SCAN relaxation of the perfect supercell, and band edges in the primitive cell, in our DFT code (144 atoms): 14 s on one H200.", "HISS in our DFT code: both charges' relaxations, the points of both curves, and the searches for lower electronic states (144 atoms): 339 s on one H100.", "HISS relaxation of the perfect supercell, and band edges in the primitive cell, in our DFT code (144 atoms): 24 s on one H200.", "r²SCAN in our DFT code: both charges' relaxations, the points of both curves, and the searches for lower electronic states (144 atoms): 961 s on 32 vCPUs (AMD EPYC 9755).", "r²SCAN relaxation of the perfect supercell, and band edges in the primitive cell, in our DFT code (144 atoms): 10 s on 32 vCPUs (AMD EPYC)."]}